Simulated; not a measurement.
{"material": "amorphous Si₆₇H₂₀C₁₃ at 2.402 g/cm³", "nominal_atomic_percent": {"C": 13.0, "H": 20.0, "Si": 67.0}, "how_its_cells_were_made": "Learned potentials (NEPs) cooled 6 melts of about 115 atoms (starting temperature 2800 to 3500 K) at 6.1 to 25 K/ps, at the stated density. Of several coolings of each, the amorphous one of lowest energy was annealed by the learned potential PET-MAD. The amorphous ones were 6 from NEP89. VASP, in r²SCAN+rVV10 without spin, then relaxed each glass's atoms at 0 K. Springs hindered gas molecules from forming while it was hot. The density is an input. So fast a quench leaves far more dangling bonds than a real film has, and the composition may really crystallise or unmix.", "caution": "Some of these results are doubtful; see the notes after them.", "remarks": ["Some of these results are doubtful; see the notes after them."], "cell": "Number 3 of 6. One cell's values scatter about the glass's.", "atoms_in_the_cell": {"C": 15, "H": 24, "Si": 79}, "structure": {"method": "A learned potential's quench, last relaxed in r²SCAN+rVV10 by our DFT code.", "cubic_cell_side_angstrom": 11.876, "positions_angstrom": {"C": [[1.75, 6.46, 5.27], [0.03, 7.69, 2.57], [10.14, 5.39, 1.29], [1.32, 4.9, 2.06], [2.15, 10.82, 4.81], [10.01, 7.39, 5.01], [11.14, 10.27, 4.25], [2.52, 9.56, 1.33], [6.97, 7.72, 4.32], [9.1, 8.91, 2.42], [4.97, 10.31, 3.72], [1.18, 7.89, 5.33], [0.42, 1.22, 3.65], [11.14, 4.75, 3.96], [3.75, 1.09, 3.33]], "H": [[8.53, 3.71, 10.74], [11.41, 1.43, 3.05], [2.27, 5.45, 2.08], [3.45, 4.32, 5.91], [1.43, 4.11, 2.81], [2.83, 6.48, 5.48], [6.67, 6.79, 4.8], [6.24, 7.92, 3.53], [2.13, 3.22, 4.46], [4.41, 9.48, 3.27], [0.26, 1.62, 4.65], [5.59, 9.86, 4.49], [1.25, 1.75, 3.18], [3.25, 1.99, 3.69], [10.36, 4.07, 3.61], [3.4, 9.89, 1.87], [6.93, 8.52, 5.06], [9.97, 2.01, 4.58], [0.11, 4.11, 4.21], [4.93, 5.24, 4.37], [1.67, 6.02, 4.27], [4.77, 1.37, 3.06], [3.25, 0.74, 2.42], [2.78, 7.56, 3.13]], "Si": [[6.25, 11.03, 2.53], [0.18, 1.52, 10.48], [8.85, 10.11, 7.2], [9.96, 6.73, 11.83], [10.44, 1.19, 7.08], [6.4, 5.53, 0.93], [2.69, 7.95, 8.46], [6.25, 7.85, 0.52], [7.85, 11.85, 4.01], [7.82, 10.91, 11.41], [10.94, 6.14, 9.8], [5.13, 3.62, 1.8], [8.15, 2.07, 6.91], [2.08, 5.66, 8.55], [3.84, 11.58, 4.55], [5.81, 9.8, 8.72], [0.85, 5.35, 6.55], [2.79, 11.5, 8.12], [2.27, 1.95, 7.69], [6.02, 0.29, 0.43], [3.1, 2.77, 0.6], [8.91, 4.39, 6.54], [10.38, 4.22, 8.56], [10.63, 8.44, 1.36], [0.13, 2.52, 8.31], [11.27, 10.3, 0.15], [1.08, 3.93, 0.48], [8.67, 7.49, 3.59], [7.59, 9.46, 1.46], [4.34, 8.69, 6.99], [3.39, 3.74, 8.66], [10.58, 5.61, 5.5], [0.76, 11.26, 3.61], [10.84, 10.98, 6.06], [7.97, 7.42, 10.87], [2.91, 9.08, 11.42], [9.64, 11.72, 0.98], [1.31, 10.96, 1.29], [7.4, 11.74, 6.27], [5.96, 2.65, 5.88], [4.77, 4.31, 6.94], [5.03, 6.62, 9.45], [11.52, 8.35, 4.32], [2.11, 0.74, 11.67], [5.02, 8.7, 10.61], [5.65, 3.98, 4.01], [6.92, 2.46, 0.73], [9.21, 7.88, 6.69], [2.59, 9.12, 5.34], [9.94, 2.96, 10.48], [4.43, 5.56, 11.42], [6.87, 3.48, 10.46], [4.27, 0.84, 10.78], [1.1, 5.51, 10.62], [7.16, 1.66, 8.98], [9.18, 2.08, 1.48], [8.95, 0.83, 10.18], [7.72, 6.18, 7.39], [7.93, 4.21, 4.11], [1.83, 9.91, 9.6], [9.61, 10.56, 3.15], [1.86, 7.92, 2.0], [5.1, 0.54, 6.38], [5.26, 0.21, 8.68], [4.44, 3.3, 10.61], [7.17, 5.69, 9.61], [0.92, 8.5, 7.11], [10.89, 7.97, 8.36], [10.8, 0.03, 9.1], [11.37, 9.79, 9.74], [8.51, 5.54, 2.26], [5.42, 6.56, 7.13], [2.46, 6.86, 11.87], [2.08, 3.43, 5.93], [10.64, 3.68, 0.65], [8.05, 9.48, 9.44], [8.73, 2.08, 3.74], [11.61, 5.79, 2.48], [1.27, 10.84, 6.56]]}}, "density": {"method": "It's an input.", "g_per_cm3": 2.4}, "pressure": {"method": "The static pressure at that density, in r²SCAN+rVV10 by our DFT code.", "known_error": "It was within 1.5 GPa of VASP's in 19 films. It depends on the quench, and isn't a prediction of a deposited film's stress.", "gpa": 3.1}, "thermal_conductivity": {"method": "Calculated by the harmonic theory of Allen and Feldman, in r²SCAN+rVV10 without spin, by our plane-wave PAW DFT code. That relaxed the cell's atoms again at its volume, to 0.003 eV/Å, and found its force constants by perturbation theory, at 500 eV and the k-point (¼, ¼, ¼). They were interpolated to 4×4×4 wavevectors. The long-ranged forces of the Born charges are left out in this cell, where the filled and empty levels at that k-point, which may be a defect's, lie within 0.5 eV, and the levels there are smeared by 0.05 eV. A mode's diffusivity sums its couplings to the others by the heat flux, and we gave that sum's delta function a Gaussian's standard deviation of 1.1 meV, which is four spacings of the lower half of the modes. The modes have Bose–Einstein statistics, and the structure is frozen at every temperature. Anharmonicity, the long free paths of sound waves, any electrons' heat and a film's interfaces are left out.", "known_error": "It failed its check, and can read far too low. For 17 films of silicon nitride, silicon and carbon at room temperature, it gave a median 0.7 of the measured value, and 0.4 to 1.0 for eight in ten. It told them apart no better than one constant does. Hydrogenated silicon came out at a third of the measured value, and a bulk diamond-like carbon at under a tenth. Three carbon films read 0.8 to 1.5 at room temperature, and 0.4 to 0.9 at 100 K.", "cautions": ["Some of these results are doubtful; see the notes after them."], "at_300_k_w_per_m_k": 0.676, "along_x_y_and_z_at_300_k_w_per_m_k": [0.667, 0.69, 0.672], "by_temperature_w_per_m_k": {"100 K": 0.396, "150 K": 0.526, "200 K": 0.602, "250 K": 0.647, "300 K": 0.676, "400 K": 0.709, "500 K": 0.725, "600 K": 0.735}, "notes_on_the_results": {"cautions": ["In this cell, halving or doubling the Gaussian changes the value at 100 K by 11%."]}}, "notes_on_the_results": {"caution": ["Some or all of this glass's cells have partly unmixed, into domains about as wide as a cell. So the values can depend on the cell's size, and needn't be a uniform glass's."], "remarks": ["The cells together hold free molecules, which a real film might lose: 1 C2H6."]}, "run_times": ["r²SCAN+rVV10 relaxation, perturbation theory and Allen–Feldman sums in our DFT code (118 atoms): 1,463 s on 16 vCPUs (AMD EPYC)."]}